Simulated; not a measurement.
{"material": "amorphous La₀.₇Ta₀.₃O₁.₈ on InP", "family": "amorphous insulators on silicon, germanium and other cubic channels", "design": {"channel": "InP", "host": "La", "guest": "Ta", "share": 0.3, "nitrogen": 0}, "what": "one periodic stack of amorphous La₀.₇Ta₀.₃O₁.₈ and InP(001), with two interfaces", "formula": "In48La32Ta14O95P40", "method": "A stack is periodic, with two abrupt interfaces on InP(001), and has no native oxide, interlayer, hydrogen or fixed charge. Both of the channel's faces end in In. The insulator has just enough extra anions to take the electrons of the faces' cut bonds. The insulator was melted and quenched between the faces by the learned potential PET-MAD, with every mass set to 25 u, under restraints that keep the channel whole, its back bonds free of anions, the anions apart and the film unpolarised. Then r²SCAN relaxed it for up to about eight steps at one k-point, with the channel's inner planes held, and lined up the two sides by the potentials at their atoms. The insulator's edges are medians over 6 cells of the glass alone, which PET-MAD quenched and r²SCAN relaxed. They are from PBE0 with 1/ε∞ of exact exchange, in one snapshot of PET-MAD's zero-point and 300 K vibrations. The channel's edges are HSE06's at r²SCAN's lattice, with the valence edge raised as spin–orbit coupling raises r²SCAN's. The code is our DFT code, but for the channel's lattice and spin–orbit shift and the glass's ε∞, which are VASP's.", "check_against_measurements": {"summary": "This method failed its check, against internal photoemission from one group on 12 channels and photoemission from seven groups on silicon. Between channels, a change in the insulator's conduction edge over the channel's valence edge was 0.68 eV off (root mean square), where 0.5 was allowed and predicting no change gives 0.70. A change of insulator was 0.69 eV off for electrons, against 0.64, and 0.87 for holes, against 0.92. Without silica, both were about twice as far off as predicting no change. Against internal photoemission, the conduction edges of insulators other than silica lay 0.5 eV too low on silicon, on average, and 0.5 eV too high on germanium. Barriers for holes were 0.7 eV too high on average, and Al₂O₃'s and HfO₂'s on silicon 0.9 to 2.3 eV too high. Nine of the alloy channels weren't compared, SiGe among them. The channel's gap, which the barrier for electrons subtracts, is unchecked, as are the density, the permittivity and the bonds.", "properties": {}}, "caveats": ["The potential feels no long-range field, and it sets where the ions near the interface end up, and so the interface's dipole. Melting eight pairs again in r²SCAN moved their mean barriers by up to 0.7 eV, and the standard errors leave that out.", "A stack has a gap if r²SCAN gives it over 0.3 eV at its one k-point. The others are averaged in, and the mean is unsound if they are the majority.", "By our own rule, a cell is partly crystallised if its cations' strongest Bragg peak is over half a perfect crystal's. Glassy ones have 0.15 to 0.4 of it, and some lie between.", "The hybrid's gaps of these glasses can miss those of real films by about 2 eV either way. Silica's is 9.9 eV against a measured 8.9 (Afanas'ev and Stesmans, 2000)."], "this_stack": {"electron_barrier_ev": 1.997, "hole_barrier_ev": 2.344, "r2scan_gap_at_one_k_point_ev": 1.75}, "mean_of_all_stacks": {"electron_barrier_ev": 2.581, "hole_barrier_ev": 1.76, "percent_with_a_gap": 100.0}, "partly_crystallised": false, "strongest_bragg_peak_of_the_cations": 0.294, "mean_atom_of_the_channel_faces": {"bonds_to_insulator_anions": 2.375, "bonds_to_insulator_cations": 0.0, "bonds_along_the_face": 0.0, "share_with_under_four_bonds": 0.0}, "largest_force_left_ev_angstrom": 0.355, "quench_ps": 13.8, "structure_from_learned_potential": {"lattice_angstrom": [[11.81, 0.0, 0.0], [0.0, 11.81, 0.0], [0.0, 0.0, 33.137]], "sites_fractional": [["In", 0.9774, 0.0057, 0.4459], ["In", 0.2778, 0.2707, 0.4338], ["In", 0.0205, 0.5178, 0.4587], ["In", 0.2457, 0.7392, 0.438], ["In", 0.5628, 0.0011, 0.4594], ["In", 0.7801, 0.2584, 0.4405], ["In", 0.4896, 0.5111, 0.4467], ["In", 0.7737, 0.7522, 0.4477], ["P", 0.1276, 0.3907, 0.4009], ["P", 0.4033, 0.119, 0.4043], ["P", 0.1253, 0.8906, 0.4038], ["P", 0.3796, 0.6275, 0.3959], ["P", 0.6315, 0.3864, 0.4062], ["P", 0.8822, 0.1276, 0.3941], ["P", 0.6373, 0.872, 0.4039], ["P", 0.8932, 0.6221, 0.4042], ["In", 0.0123, 0.2613, 0.3552], ["In", 0.2604, 0.0104, 0.3584], ["In", 0.0048, 0.7557, 0.3577], ["In", 0.2507, 0.5017, 0.3538], ["In", 0.5073, 0.2549, 0.3576], ["In", 0.7492, 0.9992, 0.3551], ["In", 0.5071, 0.7583, 0.3558], ["In", 0.758, 0.5078, 0.3582], ["P", 0.125, 0.125, 0.3118], ["P", 0.375, 0.375, 0.3118], ["P", 0.125, 0.625, 0.3118], ["P", 0.375, 0.875, 0.3118], ["P", 0.625, 0.125, 0.3118], ["P", 0.875, 0.375, 0.3118], ["P", 0.625, 0.625, 0.3118], ["P", 0.875, 0.875, 0.3118], ["In", 0.0, 0.0, 0.2673], ["In", 0.25, 0.25, 0.2673], ["In", 0.0, 0.5, 0.2673], ["In", 0.25, 0.75, 0.2673], ["In", 0.5, 0.0, 0.2673], ["In", 0.75, 0.25, 0.2673], ["In", 0.5, 0.5, 0.2673], ["In", 0.75, 0.75, 0.2673], ["P", 0.125, 0.375, 0.2227], ["P", 0.375, 0.125, 0.2227], ["P", 0.125, 0.875, 0.2227], ["P", 0.375, 0.625, 0.2227], ["P", 0.625, 0.375, 0.2227], ["P", 0.875, 0.125, 0.2227], ["P", 0.625, 0.875, 0.2227], ["P", 0.875, 0.625, 0.2227], ["In", 0.0, 0.25, 0.1782], ["In", 0.25, 0.0, 0.1782], ["In", 0.0, 0.75, 0.1782], ["In", 0.25, 0.5, 0.1782], ["In", 0.5, 0.25, 0.1782], ["In", 0.75, 0.0, 0.1782], ["In", 0.5, 0.75, 0.1782], ["In", 0.75, 0.5, 0.1782], ["P", 0.125, 0.125, 0.1336], ["P", 0.375, 0.375, 0.1336], ["P", 0.125, 0.625, 0.1336], ["P", 0.375, 0.875, 0.1336], ["P", 0.625, 0.125, 0.1336], ["P", 0.875, 0.375, 0.1336], ["P", 0.625, 0.625, 0.1336], ["P", 0.875, 0.875, 0.1336], ["In", 0.0019, 0.9955, 0.0894], ["In", 0.2511, 0.2511, 0.0875], ["In", 0.0068, 0.492, 0.0889], ["In", 0.253, 0.7477, 0.0888], ["In", 0.4955, 0.0051, 0.0898], ["In", 0.7427, 0.2554, 0.0875], ["In", 0.5044, 0.4958, 0.0887], ["In", 0.7546, 0.7449, 0.0908], ["P", 0.1349, 0.3805, 0.0394], ["P", 0.3747, 0.1242, 0.0402], ["P", 0.1234, 0.8653, 0.0446], ["P", 0.3777, 0.6196, 0.0433], ["P", 0.6292, 0.3855, 0.0395], ["P", 0.87, 0.1205, 0.0456], ["P", 0.6296, 0.8794, 0.0494], ["P", 0.8733, 0.6118, 0.047], ["In", 0.0075, 0.2358, 0.0047], ["In", 0.2183, 0.0169, 0.0028], ["In", 0.0026, 0.7226, 0.0012], ["In", 0.272, 0.5034, 0.9893], ["In", 0.4816, 0.2787, 0.9976], ["In", 0.782, 0.9649, 0.0036], ["In", 0.5215, 0.7414, 0.0076], ["In", 0.7487, 0.5348, 0.9892], ["O", 0.7257, 0.3937, 0.7446], ["O", 0.718, 0.1767, 0.7129], ["La", 0.8581, 0.7898, 0.6074], ["O", 0.3011, 0.7914, 0.8], ["O", 0.1985, 0.2494, 0.6549], ["O", 0.5221, 0.1368, 0.6395], ["O", 0.3985, 0.8868, 0.5593], ["O", 0.4911, 0.036, 0.8818], ["La", 0.6063, 0.4316, 0.8153], ["O", 0.7301, 0.9518, 0.5972], ["O", 0.0661, 0.7425, 0.7471], ["La", 0.0554, 0.0822, 0.5828], ["O", 0.6294, 0.9538, 0.8162], ["La", 0.7859, 0.0378, 0.5338], ["O", 0.1125, 0.4231, 0.5036], ["La", 0.3211, 0.478, 0.5355], ["La", 0.8835, 0.7912, 0.7297], ["O", 0.4549, 0.7955, 0.9529], ["La", 0.0977, 0.815, 0.8154], ["O", 0.2164, 0.8043, 0.679], ["O", 0.0936, 0.1123, 0.9723], ["O", 0.6495, 0.6718, 0.9725], ["O", 0.6716, 0.7993, 0.7416], ["La", 0.0004, 0.4818, 0.9346], ["O", 0.4087, 0.3343, 0.6584], ["O", 0.5456, 0.773, 0.6289], ["La", 0.3201, 0.3858, 0.8909], ["Ta", 0.4767, 0.6173, 0.6379], ["Ta", 0.3708, 0.6568, 0.8208], ["O", 0.4828, 0.1593, 0.7316], ["La", 0.0945, 0.012, 0.9098], ["O", 0.9149, 0.9351, 0.8853], ["Ta", 0.2611, 0.4002, 0.6537], ["La", 0.8034, 0.4985, 0.6579], ["O", 0.171, 0.1981, 0.4767], ["O", 0.9464, 0.9213, 0.5636], ["O", 0.9281, 0.3403, 0.7286], ["O", 0.4923, 0.9073, 0.7024], ["O", 0.4396, 0.6055, 0.5828], ["La", 0.0386, 0.7977, 0.5192], ["La", 0.5781, 0.313, 0.6006], ["O", 0.9826, 0.1886, 0.8626], ["O", 0.2038, 0.992, 0.6265], ["O", 0.6875, 0.6433, 0.4874], ["O", 0.7193, 0.1366, 0.8741], ["O", 0.0071, 0.4757, 0.7987], ["O", 0.2197, 0.1617, 0.8783], ["O", 0.5837, 0.503, 0.6437], ["O", 0.4384, 0.5972, 0.4973], ["La", 0.685, 0.7491, 0.8144], ["O", 0.7116, 0.9399, 0.6816], ["O", 0.6788, 0.703, 0.8785], ["O", 0.5007, 0.4414, 0.8701], ["O", 0.8474, 0.3282, 0.8037], ["O", 0.3492, 0.8427, 0.4763], ["O", 0.7273, 0.1386, 0.7912], ["O", 0.1415, 0.8244, 0.8814], ["La", 0.2089, 0.4493, 0.7777], ["O", 0.9808, 0.5481, 0.6419], ["O", 0.5082, 0.6781, 0.6961], ["O", 0.9101, 0.8618, 0.9787], ["O", 0.4299, 0.3379, 0.5554], ["La", 0.2699, 0.7516, 0.9275], ["Ta", 0.595, 0.0867, 0.8458], ["O", 0.3034, 0.3043, 0.8183], ["O", 0.0988, 0.0161, 0.8233], ["O", 0.2661, 0.9531, 0.9466], ["O", 0.993, 0.8252, 0.6664], ["Ta", 0.3279, 0.9509, 0.5157], ["O", 0.876, 0.3972, 0.8819], ["O", 0.1287, 0.6239, 0.9692], ["O", 0.3518, 0.3536, 0.9649], ["O", 0.2804, 0.26, 0.7368], ["O", 0.9195, 0.3351, 0.4695], ["Ta", 0.6207, 0.7982, 0.6847], ["Ta", 0.0449, 0.2661, 0.4998], ["Ta", 0.3972, 0.2339, 0.7766], ["O", 0.0949, 0.258, 0.7962], ["O", 0.8828, 0.848, 0.7968], ["La", 0.5294, 0.2563, 0.503], ["O", 0.6774, 0.1398, 0.4729], ["O", 0.7521, 0.7097, 0.6682], ["Ta", 0.8724, 0.4769, 0.7665], ["O", 0.8719, 0.1411, 0.5862], ["O", 0.904, 0.5561, 0.5096], ["O", 0.419, 0.0749, 0.4999], ["O", 0.336, 0.5647, 0.6584], ["La", 0.5421, 0.6016, 0.9157], ["O", 0.5238, 0.2069, 0.8174], ["O", 0.613, 0.915, 0.5123], ["O", 0.9279, 0.1198, 0.7507], ["O", 0.5226, 0.6217, 0.8049], ["O", 0.1698, 0.445, 0.6986], ["O", 0.724, 0.3149, 0.6491], ["O", 0.1306, 0.6587, 0.4752], ["La", 0.7397, 0.2748, 0.9317], ["O", 0.7152, 0.674, 0.5652], ["O", 0.2741, 0.5398, 0.8373], ["O", 0.6735, 0.4481, 0.9407], ["La", 0.8797, 0.0343, 0.8306], ["Ta", 0.7581, 0.5455, 0.5334], ["O", 0.9635, 0.1143, 0.4976], ["La", 0.351, 0.773, 0.7286], ["O", 0.3141, 0.6017, 0.7607], ["La", 0.0181, 0.4921, 0.5746], ["O", 0.8832, 0.621, 0.9494], ["O", 0.3858, 0.3742, 0.4698], ["La", 0.7982, 0.1077, 0.6461], ["O", 0.6883, 0.9483, 0.9505], ["La", 0.3539, 0.1277, 0.6757], ["La", 0.0998, 0.6383, 0.6866], ["O", 0.4053, 0.7136, 0.8716], ["La", 0.8017, 0.8002, 0.9235], ["O", 0.1036, 0.4006, 0.8751], ["La", 0.5793, 0.3303, 0.7025], ["O", 0.8855, 0.8732, 0.4753], ["O", 0.0044, 0.69, 0.572], ["O", 0.7706, 0.5633, 0.7972], ["O", 0.1743, 0.9618, 0.5269], ["O", 0.4772, 0.3738, 0.7645], ["La", 0.5405, 0.7319, 0.5327], ["O", 0.5747, 0.1846, 0.9564], ["O", 0.9002, 0.5781, 0.7236], ["Ta", 0.1209, 0.9385, 0.6695], ["O", 0.3319, 0.5554, 0.9303], ["O", 0.6563, 0.4238, 0.5249], ["Ta", 0.8156, 0.2294, 0.7552], ["Ta", 0.1893, 0.1499, 0.8245], ["La", 0.622, 0.0146, 0.7426], ["O", 0.185, 0.0282, 0.7105], ["O", 0.0533, 0.2679, 0.5555], ["La", 0.0851, 0.2141, 0.7171], ["O", 0.2118, 0.4464, 0.6027], ["O", 0.6133, 0.1557, 0.5595], ["O", 0.3164, 0.0937, 0.7955], ["O", 0.8213, 0.4801, 0.5829], ["Ta", 0.9805, 0.3396, 0.8459], ["La", 0.5464, 0.989, 0.5951], ["O", 0.0, 0.0572, 0.658], ["O", 0.9092, 0.3314, 0.9648], ["La", 0.497, 0.9959, 0.9493]]}, "structure_after_r2scan": {"lattice_angstrom": [[11.81, 0.0, 0.0], [0.0, 11.81, 0.0], [0.0, 0.0, 33.137]], "sites_fractional": [["In", 0.9729, 0.9964, 0.4479], ["In", 0.2668, 0.2759, 0.4351], ["In", 0.0176, 0.5191, 0.4573], ["In", 0.2483, 0.7289, 0.4422], ["In", 0.5476, 0.9917, 0.4535], ["In", 0.7623, 0.2506, 0.4393], ["In", 0.5077, 0.5132, 0.4562], ["In", 0.7609, 0.7511, 0.4423], ["P", 0.1216, 0.3928, 0.4], ["P", 0.3937, 0.1178, 0.4074], ["P", 0.1235, 0.8813, 0.4062], ["P", 0.3847, 0.6176, 0.4004], ["P", 0.6247, 0.3849, 0.4052], ["P", 0.8803, 0.123, 0.396], ["P", 0.6305, 0.8705, 0.3992], ["P", 0.8886, 0.6198, 0.403], ["In", 0.0075, 0.257, 0.3557], ["In", 0.2538, 0.0031, 0.3597], ["In", 0.0036, 0.7539, 0.3578], ["In", 0.2537, 0.504, 0.3549], ["In", 0.5043, 0.252, 0.3587], ["In", 0.7501, 0.9998, 0.3544], ["In", 0.4976, 0.7488, 0.3557], ["In", 0.7535, 0.5028, 0.3579], ["P", 0.125, 0.125, 0.3118], ["P", 0.375, 0.375, 0.3118], ["P", 0.125, 0.625, 0.3118], ["P", 0.375, 0.875, 0.3118], ["P", 0.625, 0.125, 0.3118], ["P", 0.875, 0.375, 0.3118], ["P", 0.625, 0.625, 0.3118], ["P", 0.875, 0.875, 0.3118], ["In", 0.0, 0.0, 0.2673], ["In", 0.25, 0.25, 0.2673], ["In", 0.0, 0.5, 0.2673], ["In", 0.25, 0.75, 0.2673], ["In", 0.5, 0.0, 0.2673], ["In", 0.75, 0.25, 0.2673], ["In", 0.5, 0.5, 0.2673], ["In", 0.75, 0.75, 0.2673], ["P", 0.125, 0.375, 0.2227], ["P", 0.375, 0.125, 0.2227], ["P", 0.125, 0.875, 0.2227], ["P", 0.375, 0.625, 0.2227], ["P", 0.625, 0.375, 0.2227], ["P", 0.875, 0.125, 0.2227], ["P", 0.625, 0.875, 0.2227], ["P", 0.875, 0.625, 0.2227], ["In", 0.0, 0.25, 0.1782], ["In", 0.25, 0.0, 0.1782], ["In", 0.0, 0.75, 0.1782], ["In", 0.25, 0.5, 0.1782], ["In", 0.5, 0.25, 0.1782], ["In", 0.75, 0.0, 0.1782], ["In", 0.5, 0.75, 0.1782], ["In", 0.75, 0.5, 0.1782], ["P", 0.125, 0.125, 0.1336], ["P", 0.375, 0.375, 0.1336], ["P", 0.125, 0.625, 0.1336], ["P", 0.375, 0.875, 0.1336], ["P", 0.625, 0.125, 0.1336], ["P", 0.875, 0.375, 0.1336], ["P", 0.625, 0.625, 0.1336], ["P", 0.875, 0.875, 0.1336], ["In", 0.0007, 0.9966, 0.0888], ["In", 0.2494, 0.2517, 0.0863], ["In", 0.0048, 0.4939, 0.088], ["In", 0.2508, 0.7496, 0.088], ["In", 0.4939, 0.0062, 0.0888], ["In", 0.7404, 0.2569, 0.0872], ["In", 0.5014, 0.4983, 0.0881], ["In", 0.753, 0.7457, 0.0904], ["P", 0.1322, 0.3816, 0.0388], ["P", 0.3693, 0.1223, 0.0386], ["P", 0.1165, 0.863, 0.044], ["P", 0.3741, 0.6208, 0.0426], ["P", 0.6241, 0.3853, 0.0395], ["P", 0.8685, 0.123, 0.0458], ["P", 0.6287, 0.8792, 0.0492], ["P", 0.8677, 0.6113, 0.0465], ["In", 0.0003, 0.2414, 0.0031], ["In", 0.2065, 0.0163, 0.0009], ["In", 0.994, 0.7208, 0.9988], ["In", 0.2668, 0.5044, 0.988], ["In", 0.4771, 0.2794, 0.996], ["In", 0.7805, 0.9674, 0.0036], ["In", 0.5157, 0.7459, 0.0061], ["In", 0.7404, 0.5328, 0.9887], ["O", 0.6936, 0.3819, 0.741], ["O", 0.6869, 0.1608, 0.7098], ["La", 0.8197, 0.7836, 0.6075], ["O", 0.2809, 0.7858, 0.7958], ["O", 0.1507, 0.249, 0.6537], ["O", 0.4882, 0.1247, 0.6432], ["O", 0.3682, 0.8724, 0.5619], ["O", 0.4678, 0.038, 0.8792], ["La", 0.5689, 0.4257, 0.8064], ["O", 0.6884, 0.9475, 0.5935], ["O", 0.045, 0.7349, 0.7444], ["La", 0.0259, 0.0727, 0.5801], ["O", 0.5984, 0.9473, 0.8126], ["La", 0.7615, 0.0285, 0.5308], ["O", 0.0855, 0.4222, 0.5057], ["La", 0.3055, 0.4706, 0.5358], ["La", 0.8557, 0.7862, 0.7288], ["O", 0.4438, 0.8029, 0.953], ["La", 0.0801, 0.8203, 0.8119], ["O", 0.1843, 0.7966, 0.6746], ["O", 0.0817, 0.1134, 0.972], ["O", 0.639, 0.6689, 0.9714], ["O", 0.6479, 0.7822, 0.7408], ["La", 0.9894, 0.4845, 0.9311], ["O", 0.361, 0.3242, 0.6613], ["O", 0.525, 0.7481, 0.6285], ["La", 0.3067, 0.382, 0.889], ["Ta", 0.4511, 0.5982, 0.6376], ["Ta", 0.348, 0.6531, 0.8187], ["O", 0.4443, 0.1369, 0.7296], ["La", 0.0723, 0.0059, 0.9087], ["O", 0.8931, 0.9319, 0.8838], ["Ta", 0.2207, 0.3954, 0.654], ["La", 0.7755, 0.4818, 0.6679], ["O", 0.1569, 0.2035, 0.4772], ["O", 0.9146, 0.909, 0.5635], ["O", 0.8955, 0.3355, 0.7269], ["O", 0.4674, 0.8804, 0.7019], ["O", 0.4185, 0.591, 0.582], ["La", 0.0044, 0.7783, 0.5202], ["La", 0.6131, 0.3468, 0.584], ["O", 0.9403, 0.1898, 0.8668], ["O", 0.178, 0.9947, 0.6264], ["O", 0.6533, 0.6411, 0.477], ["O", 0.6909, 0.1297, 0.8708], ["O", 0.9781, 0.4715, 0.7992], ["O", 0.1942, 0.1595, 0.879], ["O", 0.5563, 0.4793, 0.6423], ["O", 0.4108, 0.6038, 0.4984], ["La", 0.661, 0.7447, 0.8131], ["O", 0.6917, 0.9176, 0.6804], ["O", 0.6638, 0.7077, 0.8786], ["O", 0.485, 0.4355, 0.8681], ["O", 0.8191, 0.3198, 0.8025], ["O", 0.3458, 0.8466, 0.4769], ["O", 0.6902, 0.1348, 0.7891], ["O", 0.1232, 0.8184, 0.8785], ["La", 0.1804, 0.4427, 0.778], ["O", 0.9419, 0.5189, 0.6417], ["O", 0.4888, 0.6532, 0.6958], ["O", 0.9076, 0.8663, 0.9773], ["O", 0.4295, 0.3395, 0.5547], ["La", 0.2601, 0.7519, 0.9239], ["Ta", 0.5677, 0.0852, 0.8407], ["O", 0.2762, 0.2978, 0.8163], ["O", 0.071, 0.0194, 0.825], ["O", 0.2407, 0.9452, 0.9452], ["O", 0.9603, 0.815, 0.6642], ["Ta", 0.2994, 0.941, 0.5185], ["O", 0.8559, 0.4083, 0.8805], ["O", 0.1221, 0.6221, 0.9676], ["O", 0.3441, 0.3514, 0.9641], ["O", 0.2394, 0.244, 0.7365], ["O", 0.8969, 0.3262, 0.4718], ["Ta", 0.5946, 0.7782, 0.6836], ["Ta", 0.0247, 0.2612, 0.5], ["Ta", 0.3674, 0.2217, 0.772], ["O", 0.0617, 0.2537, 0.7987], ["O", 0.857, 0.8468, 0.7948], ["La", 0.4943, 0.237, 0.5007], ["O", 0.6579, 0.1327, 0.4706], ["O", 0.7287, 0.6886, 0.6675], ["Ta", 0.8445, 0.4671, 0.7675], ["O", 0.8433, 0.1328, 0.5831], ["O", 0.8847, 0.5744, 0.5021], ["O", 0.3775, 0.0774, 0.5169], ["O", 0.3054, 0.5616, 0.6584], ["La", 0.5318, 0.5951, 0.9134], ["O", 0.4918, 0.2077, 0.8147], ["O", 0.5777, 0.9207, 0.5101], ["O", 0.8937, 0.1155, 0.7508], ["O", 0.4993, 0.6184, 0.8027], ["O", 0.1384, 0.4452, 0.7001], ["O", 0.704, 0.3006, 0.6449], ["O", 0.1252, 0.6558, 0.4784], ["La", 0.732, 0.277, 0.9255], ["O", 0.6972, 0.6744, 0.5556], ["O", 0.2526, 0.5372, 0.838], ["O", 0.661, 0.4456, 0.941], ["La", 0.8535, 0.0333, 0.8292], ["Ta", 0.7371, 0.5518, 0.522], ["O", 0.9544, 0.1045, 0.4995], ["La", 0.3215, 0.7482, 0.7233], ["O", 0.2941, 0.5886, 0.7616], ["La", 0.9856, 0.4772, 0.5744], ["O", 0.8753, 0.625, 0.9505], ["O", 0.3749, 0.3769, 0.4712], ["La", 0.7643, 0.0934, 0.6426], ["O", 0.6806, 0.9497, 0.9521], ["La", 0.31, 0.1216, 0.672], ["La", 0.064, 0.6332, 0.6826], ["O", 0.3903, 0.712, 0.8691], ["La", 0.7875, 0.7992, 0.9236], ["O", 0.0827, 0.3918, 0.8733], ["La", 0.5429, 0.3023, 0.6915], ["O", 0.8644, 0.8699, 0.4747], ["O", 0.9685, 0.6755, 0.5749], ["O", 0.7387, 0.5517, 0.7966], ["O", 0.1436, 0.9397, 0.5267], ["O", 0.4432, 0.3589, 0.7562], ["La", 0.5097, 0.7346, 0.5337], ["O", 0.5718, 0.1872, 0.9552], ["O", 0.8745, 0.5719, 0.7252], ["Ta", 0.0885, 0.9304, 0.6669], ["O", 0.3261, 0.5536, 0.9293], ["O", 0.625, 0.4361, 0.5097], ["Ta", 0.7773, 0.223, 0.7527], ["Ta", 0.1684, 0.1507, 0.825], ["La", 0.5908, 0.9984, 0.7388], ["O", 0.1435, 0.016, 0.7097], ["O", 0.0295, 0.2626, 0.556], ["La", 0.0475, 0.2059, 0.7167], ["O", 0.1785, 0.4469, 0.6022], ["O", 0.6038, 0.1635, 0.5565], ["O", 0.2911, 0.0852, 0.7967], ["O", 0.7806, 0.462, 0.569], ["Ta", 0.9548, 0.3348, 0.8453], ["La", 0.5089, 0.0133, 0.5872], ["O", 0.9651, 0.0445, 0.6546], ["O", 0.8999, 0.3359, 0.9634], ["La", 0.4938, 0.9997, 0.9457]]}, "definitions": "The barrier for holes is the channel's valence edge less the insulator's, and that for electrons is the insulator's conduction edge less the channel's. By our own rule, the glass's valence edge passes over one filled level for every 20 anions, which in oxides usually puts it 0.2 to 0.7 eV under the highest, and with nitrogen can put it further. Its conduction edge passes over up to as many empty levels that are spread over fewer than ten atoms.", "run_times": ["r²SCAN and HSE06 on the channel's crystal in our DFT code (8 atoms): 28 s on 16 vCPUs (AMD EPYC).", "melt, quench and vibrations of the glass with PET-MAD, 6 runs (95 atoms): 2,157 to 3,503 s each on 4 vCPUs (AMD EPYC).", "r²SCAN relaxation of the glass in our DFT code, 6 runs (95 atoms): 153 to 1,189 s each on 16 vCPUs (AMD EPYC, Intel Xeon).", "levels of the glass in our DFT code, once with HSE06 and twice with dielectric-dependent PBE0, 6 runs (95 atoms): 379 to 467 s each on 16 vCPUs (AMD EPYC, Intel Xeon).", "melt and quench of the insulator on the channel with PET-MAD, 10 runs (229 atoms): 446 to 1,951 s each on 16 vCPUs (AMD EPYC, Intel Xeon).", "r²SCAN relaxation of the stack in our DFT code, 10 runs (229 atoms): 305 to 992 s each on 16 vCPUs (AMD EPYC, Intel Xeon)."]}